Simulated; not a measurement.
{"formula": "HgCd3Te4", "space_group": "I-42m", "property": "point defect", "of": {"defect": "interstitial Te"}, "method": {"name": "HSE06 supercell at one k-point, with the atoms held where r²SCAN+rVV10 left them after a search in PBEsol, and corrected for its size", "program": "VASP 6.6.1, with our DFT code for the band gap and the permittivities, and pydefect 0.10.1 for the correction", "known_error": "This sort of defect wasn't checked systematically, but donors' levels deeper than 0.1 eV were 0.3 eV from measured ones on average, and anion vacancies' 0.5 eV."}, "notes": ["Charges from +4 to −2 were calculated, in a supercell of 48 atoms whose images lie 12.2 Å apart. There, at one mean-value k-point, away from Γ, VASP relaxed 23 defect structures with PBEsol, and then, with r²SCAN+rVV10, the best at each charge that the defect held. A relaxation stops, often at its first step in the second functional, once it is predicted to gain under 4 meV more in the first or 8 meV in the second, and that gain is counted. One that runs out of steps may have up to 50 meV left. The size correction (after Kumagai and Oba) uses a static permittivity of 12.9.", "Each charge's spin was chosen in PBEsol, at a k-point that splits degenerate levels, so a higher one may be the true one. Only its likeliest places were calculated, so a lower one may have been missed. Only the nearest neighbours are listed, so longer bonds may be left out.", "The remaining notes are on the crystal's structure and ground state.", "Without spin–orbit coupling, a narrow gap in r²SCAN+rVV10 of a compound of Sb, Te, Hg or Tl can be too wide as well as too narrow.", "With spin–orbit coupling a gap in r²SCAN+rVV10 is usually too narrow, so it needn't be nearer the real one than the gap without."], "caution": "Some of these results are doubtful; see the notes after them.", "values": {"host_band_gap_eV": 1.15, "stable_charges": [2, 1, 0], "transition_levels": [{"charges": "+2/+1", "above_valence_band_eV": 0.27, "below_conduction_band_eV": 0.88}, {"charges": "+1/0", "above_valence_band_eV": 0.31, "below_conduction_band_eV": 0.84}]}, "structure": {"cell": {"a": 6.518, "c": 13.042}, "sites": [["Hg", "2a", 0, 0, 0], ["Cd", "2b", 0, 0, 0.5], ["Cd", "4d", 0, 0.5, 0.25], ["Te", "8i", 0.2494, 0.2494, 0.3747]], "relaxed_in": "r²SCAN+rVV10", "starting_structure": "a calculated one from the Alexandria database"}, "ground_state": {"method": "r²SCAN+rVV10", "program": "our DFT code", "energy_above_hull_meV_per_atom": 3, "magnetic_order": "none"}, "notes_on_the_results": {"notes": ["VASP then ran HSE06 on three of the defect's structures and on the perfect cell, with the atoms held. Those are the states that were stable in r²SCAN or might become so, and the hybrid hasn't tested any other charge. The valence-band top is the perfect cell's highest level, moved by r²SCAN's step from its k-point to the true top, and the gap of 1.1 eV is HSE06's by our DFT code. These values leave out spin–orbit coupling, which narrows the ground state's gap by 0.25 eV.", "As the Fermi level rises through the gap, the defect's charge goes from +2 to +1, then 0. (+2/+1) lies 0.27 eV above the valence-band top and 0.88 eV below the conduction-band bottom. (+1/0) lies 0.31 eV above the valence-band top and 0.84 eV below the conduction-band bottom. No negative state was found to be stable in the gap.", "Counting from the valence-band top, the study from r²SCAN+rVV10's energies, in the same gap, has (+2/+1) at 0.18 eV; (+1/0) at 0.28 eV.", "At a charge of 0, it has 1 Hg at 2.71 Å, 2 Te at 2.87 to 3.14 Å and 2 Cd at 3.11 to 3.16 Å, and one Te atom has moved 1.4 Å away from it. At a charge of +1, with one unpaired electron and 73% of the atoms' spin on two Te, it has 1 Hg at 2.76 Å, 2 Te at 2.77 to 3.17 Å and 2 Cd at 3.22 to 3.39 Å, and one Te atom has moved 1.3 Å away from it. At a charge of +2, it has 2 Te at 2.77 to 2.80 Å and 1 Hg at 2.85 Å, and one Hg atom has moved 1.5 Å away from it.", "At a charge of +4 at least one starting structure didn't settle, or rearranged the whole cell, and is left out. That near the valence-band top, and at so high a charge, (+2/+1) may not lie in the gap at all, given the error of the correction for the cell's size.", "The charge +1 is stable by only 0.02 eV, which is within this method's error, so it may not be stable at all.", "Another form of this crystal is 1 meV per atom lower, so this one may be unstable to a distortion that this supercell can't hold."]}, "run_times": {"this_property": ["Our DFT code, r²SCAN single point, 2 runs (8 atoms): 5 s (32 k-points) and 15 s (147 k-points) on 4 vCPUs (Intel Xeon 6975P-C).", "Our DFT code, r²SCAN single point with band energies, 3 runs (8 atoms, 75 k-points): from 7 s (bands at 4 k-points) to 22 s (bands at 61 k-points) on 4 vCPUs (AMD EPYC), summing to 49 s.", "Our DFT code, HSE06 single point (8 atoms, 75 k-points): 80 s on 16 vCPUs (Intel Xeon).", "Our DFT code, r²SCAN DFPT Γ-point phonons, permittivity and Born charges with their ground state (8 atoms, 147 k-points, further k-points of its own for the field's response): 69 s on 16 vCPUs (AMD EPYC).", "pydefect, finite-size charge corrections, 26 runs: 2 to 3 s each on 4 vCPUs, summing to 54 s.", "Its runs, timed or not, include those on the perfect crystal, and the semilocal search for the defect's structures."]}}